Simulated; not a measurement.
{"material": "amorphous SiO₂/largely crystalline HfO₂ with an oxide layer of In, at 10.9×10¹⁴ cations/cm²", "family": "thinner and thicker dipole layers between amorphous silica and largely crystalline hafnia", "design": {"dopant": "In", "codopant": null, "share": 50, "cations": 12}, "added_cations_1e14_per_cm2": {"In": 10.88}, "method": "Learned potentials made this structure. NEP89 quenched the two films, and PET-MAD relaxed them, and then, with every mass set to 25 u, melted the middle of the stack at 5000 K, held it at 3200 K for 4.5 ps, cooled it to 1400 K in 9 ps and then to 100 K, and relaxed it. r²SCAN at 500 eV (PAW, Γ point, dipole correction) then relaxed it for up to 12 steps, towards 0.12 eV/Å. Atoms tagged 0 stayed where the potentials put them, and those tagged 2 moved as one body. The undoped stacks' and crystalline oxides' values were calculated beforehand in the DFT code, with the same PAW files. A threshold shift is the vacuum step of a blank, which is the same stack with a layer of HfO₂, less this stack's. The blank's layer has as many cations as this one. What HSE06 adds to the blank is taken from a blank with eight. No cell was tested for whether bonds still join the silica to the hafnia.", "check_against_measurements": "At this dose the method failed its check. With La, Al and Y, mean shifts from the blank were 0.37 V off, where predicting no shift gives 0.29, though the three came out in the measured order. From the stack with no layer, which wasn't the check's zero, they were 0.20 V off. The measured values were interpolated or scaled from other doses, and the other elements and quantities are unchecked at this one. No measured shift was compared for In.", "limits": "There is no silicon channel, gate metal or fixed charge, and the layer was put at the interface by hand. The potentials have no explicit long-range electrostatics. PET-MAD's energies favour large dipoles more than r²SCAN's do, so it probably exaggerates differences between layers. The slab's free faces can set its gap. The melt's height is fixed by an assumed volume for each oxide, which the added thickness mostly repeats.", "note": "This is one small glass. Its step scatters from glass to glass by 0.6 to 1.2 V, depending on the layer, so only the mean of many is a prediction. A state's shares are as the DFT code divides it among the atoms, and another division would give other shares.", "zero_of_the_shifts": "The blank only adds HfO₂ to HfO₂, which should shift nothing, yet its vacuum step lies 0.41 ± 0.05 V from that of the stack with no layer, for an unknown cause. So the zero of these shifts is unsure by about that much, and those from the blank were mostly more negative than the measured ones. This layer's mean shift is negative from the blank and positive from the stack with no layer, so the calculation doesn't show which way it moves a threshold.", "threshold_shift_of_all_cells_V": {"mean": -0.212, "standard_error": 0.07, "cells": 126, "mean_from_the_stack_with_no_layer": 0.197}, "r2SCAN": {"vacuum_step_hafnia_less_silica_eV": -1.978, "slab_gap_eV": 2.937, "highest_filled_state_shares": {"O": 0.95, "Si": 0.0, "Hf": 0.04, "In": 0.01}, "lowest_empty_state_shares": {"O": 0.58, "Si": 0.01, "Hf": 0.06, "In": 0.34}, "threshold_shift_V": -0.273, "largest_force_left_eV_per_angstrom": 0.071, "dopants": {"In": {"effective_coordination_number": 4.98, "oxygen_bond_angstrom": 2.133, "share_of_its_oxygens_on_Si": 0.2, "share_of_its_oxygens_on_Hf": 0.71}}, "Si_O_Si_bridges": 44, "oxygens_on_one_Si": 8, "O_O_bonds": 0}, "structure_from_the_learned_potentials": {"cell_angstrom": [10.5, 10.5, 30.0], "elements": "O O O O O Si Si Si Si O Si Si O O O O O O O O Si Si O O Si Si O O O O Si O O Si Si O O Si O O Si Si Si Si O Si O O O O O O Si Si O O O Si O O O O O Si O O O O O Si O O Hf O Hf Hf Hf Hf O O O O O O O O O O O Hf O O O O O O O O O O O O O O Hf Hf Hf O O O O O Hf Hf Hf O O O O O Hf Hf Hf Hf Hf Hf O Hf O Hf Hf O O O O O Hf Hf O O Hf O O O O O O In In O O In In O O In O In O O O O O In O In O In O In In O In O", "tags": "011010011110010011100101011000111100001111111011100001110000000000111001221111211121211221222121121212211212212121211212122122221122111121222112111111111111111111111111111111", "positions_angstrom": [[1.5, 6.109, 8.499], [10.098, 1.115, 14.233], [9.665, 9.302, 12.086], [9.453, 1.032, 5.172], [4.145, 1.695, 18.893], [4.208, 8.184, 6.177], [9.647, 2.476, 5.967], [7.539, 3.92, 13.921], [9.71, 7.725, 11.726], [4.601, 10.34, 11.033], [8.17, 4.552, 9.324], [3.072, 6.487, 8.365], [7.533, 4.379, 7.868], [6.509, 2.736, 14.355], [8.498, 3.562, 5.553], [2.8, 2.696, 7.491], [2.203, 1.591, 9.814], [0.368, 2.118, 11.872], [9.551, 4.941, 19.196], [9.347, 2.106, 7.53], [7.524, 4.675, 6.282], [9.646, 2.013, 12.964], [7.769, 8.031, 7.61], [2.75, 3.02, 12.053], [6.704, 9.218, 7.64], [10.484, 6.567, 8.831], [7.538, 6.788, 17.255], [3.265, 4.152, 5.407], [8.193, 6.123, 5.897], [9.105, 8.671, 5.37], [1.907, 1.772, 11.428], [3.297, 8.27, 11.931], [9.09, 0.668, 9.684], [3.622, 9.837, 12.18], [9.963, 10.041, 5.683], [0.976, 9.902, 5.164], [5.645, 8.907, 6.455], [2.952, 1.328, 8.356], [2.288, 0.32, 12.122], [4.342, 10.057, 13.592], [6.968, 6.052, 11.638], [3.92, 6.864, 11.387], [8.083, 1.625, 10.544], [2.878, 4.397, 12.945], [9.624, 5.224, 9.105], [2.338, 2.895, 5.934], [1.826, 9.425, 14.883], [3.747, 6.761, 9.795], [8.331, 3.162, 10.116], [3.351, 7.867, 7.53], [0.69, 3.065, 5.802], [9.98, 10.101, 7.305], [4.397, 5.188, 6.045], [5.447, 0.152, 9.736], [5.987, 9.258, 9.102], [4.15, 4.361, 13.884], [5.934, 4.643, 5.842], [2.359, 10.478, 5.779], [3.961, 5.355, 7.613], [3.424, 9.337, 5.357], [2.252, 0.192, 7.411], [2.692, 1.472, 5.184], [4.458, 0.77, 8.619], [8.807, 7.499, 6.504], [10.143, 7.243, 7.367], [4.354, 6.725, 5.43], [10.277, 7.473, 10.178], [7.14, 5.496, 10.129], [8.368, 1.464, 12.119], [9.003, 0.622, 8.087], [7.481, 0.161, 7.657], [1.495, 4.649, 13.856], [3.943, 4.946, 24.407], [5.093, 3.195, 24.832], [7.922, 8.472, 20.619], [3.449, 0.061, 15.262], [8.378, 4.922, 16.991], [3.062, 5.924, 17.62], [10.343, 3.205, 24.836], [1.481, 6.721, 21.222], [4.016, 6.677, 21.186], [8.213, 2.943, 16.86], [2.651, 3.202, 24.783], [9.947, 8.264, 15.585], [5.413, 4.946, 23.018], [6.992, 4.81, 18.824], [6.719, 6.652, 20.745], [5.412, 8.448, 23.016], [10.339, 10.204, 24.831], [5.576, 3.178, 19.224], [7.897, 10.202, 24.782], [7.939, 8.452, 22.824], [5.414, 1.449, 23.013], [5.18, 0.182, 16.399], [2.648, 10.199, 24.779], [9.161, 10.091, 20.74], [1.657, 1.464, 19.345], [2.692, 1.454, 22.824], [1.708, 10.166, 21.249], [2.69, 8.453, 22.819], [1.826, 6.876, 16.383], [5.09, 10.198, 24.829], [5.088, 6.696, 24.831], [9.426, 1.892, 19.492], [5.859, 6.682, 18.558], [1.278, 10.204, 23.306], [3.104, 1.331, 20.742], [7.941, 4.95, 22.827], [10.339, 6.701, 24.832], [2.613, 1.838, 15.35], [7.896, 6.705, 24.782], [6.64, 1.351, 19.118], [6.532, 3.198, 23.306], [7.882, 1.241, 20.676], [1.281, 3.205, 23.308], [7.376, 4.941, 15.217], [4.059, 10.034, 20.336], [7.943, 1.454, 22.825], [6.747, 10.118, 21.233], [7.9, 3.202, 24.783], [3.114, 4.949, 20.79], [3.941, 8.447, 24.405], [9.191, 8.451, 24.41], [8.006, 5.112, 20.649], [6.527, 6.698, 23.307], [9.194, 4.951, 24.411], [2.647, 6.703, 24.775], [3.946, 1.448, 24.407], [9.237, 6.709, 21.139], [0.16, 6.704, 19.721], [6.529, 10.2, 23.306], [0.162, 8.453, 23.02], [7.053, 3.244, 21.011], [5.491, 3.08, 17.147], [10.15, 5.071, 16.086], [4.212, 3.151, 20.897], [9.195, 1.454, 24.411], [3.012, 8.274, 20.618], [0.164, 1.457, 23.02], [2.692, 4.948, 22.822], [1.276, 6.702, 23.303], [3.967, 7.597, 18.716], [1.414, 8.293, 19.164], [0.162, 4.952, 23.018], [2.907, 10.182, 17.301], [8.008, 0.094, 16.521], [6.577, 8.667, 18.876], [0.384, 10.249, 19.677], [10.493, 9.59, 13.909], [4.427, 4.988, 19.117], [1.559, 3.363, 21.177], [8.477, 8.679, 17.13], [5.105, 10.216, 18.488], [4.922, 6.114, 16.788], [5.501, 6.742, 11.784], [0.477, 3.318, 19.397], [10.363, 10.086, 17.686], [1.342, 8.84, 16.898], [0.632, 2.643, 17.294], [2.89, 4.119, 16.744], [6.573, 1.216, 10.173], [9.092, 3.424, 13.645], [0.202, 7.117, 12.872], [5.083, 4.37, 15.611], [1.74, 5.254, 19.131], [2.696, 1.913, 17.474], [9.224, 8.008, 19.017], [6.645, 1.612, 16.098], [8.208, 7.067, 11.891], [1.196, 3.539, 15.522], [9.436, 1.39, 17.32], [3.002, 5.675, 11.973], [0.431, 6.48, 14.76], [7.052, 4.773, 12.64]]}, "structure_after_r2SCAN": {"cell_angstrom": [10.5, 10.5, 30.0], "elements": "O O O O O Si Si Si Si O Si Si O O O O O O O O Si Si O O Si Si O O O O Si O O Si Si O O Si O O Si Si Si Si O Si O O O O O O Si Si O O O Si O O O O O Si O O O O O Si O O Hf O Hf Hf Hf Hf O O O O O O O O O O O Hf O O O O O O O O O O O O O O Hf Hf Hf O O O O O Hf Hf Hf O O O O O Hf Hf Hf Hf Hf Hf O Hf O Hf Hf O O O O O Hf Hf O O Hf O O O O O O In In O O In In O O In O In O O O O O In O In O In O In In O In O", "tags": "011010011110010011100101011000111100001111111011100001110000000000111001221111211121211221222121121212211212212121211212122122221122111121222112111111111111111111111111111111", "positions_angstrom": [[1.5, 6.109, 8.499], [10.201, 1.002, 14.23], [9.752, 9.171, 12.12], [9.453, 1.032, 5.172], [4.351, 1.392, 18.776], [4.208, 8.184, 6.177], [9.647, 2.476, 5.967], [7.645, 3.772, 13.828], [9.73, 7.604, 11.708], [4.528, 10.222, 10.945], [8.194, 4.505, 9.314], [3.072, 6.487, 8.365], [7.533, 4.379, 7.868], [6.63, 2.559, 14.245], [8.498, 3.562, 5.553], [2.8, 2.696, 7.491], [2.2, 1.506, 9.809], [0.451, 2.001, 11.87], [9.759, 4.608, 19.055], [9.347, 2.106, 7.53], [7.524, 4.675, 6.282], [9.73, 1.881, 12.939], [7.769, 8.031, 7.61], [2.885, 2.827, 12.022], [6.704, 9.218, 7.64], [10.474, 6.53, 8.806], [7.747, 6.484, 17.172], [3.265, 4.152, 5.407], [8.193, 6.123, 5.897], [9.105, 8.671, 5.37], [1.973, 1.624, 11.419], [3.289, 8.115, 11.948], [9.093, 0.636, 9.684], [3.645, 9.68, 12.132], [9.963, 10.041, 5.683], [0.976, 9.902, 5.164], [5.645, 8.907, 6.455], [2.952, 1.328, 8.356], [2.31, 0.169, 12.138], [4.498, 9.866, 13.474], [7.004, 5.981, 11.635], [3.955, 6.748, 11.362], [8.08, 1.57, 10.551], [3.01, 4.23, 12.853], [9.655, 5.157, 9.083], [2.338, 2.895, 5.934], [1.986, 9.223, 14.778], [3.788, 6.745, 9.775], [8.308, 3.11, 10.119], [3.351, 7.867, 7.53], [0.69, 3.065, 5.802], [9.98, 10.101, 7.305], [4.397, 5.188, 6.045], [5.435, 0.114, 9.718], [5.994, 9.231, 9.095], [4.284, 4.25, 13.785], [5.934, 4.643, 5.842], [2.359, 10.478, 5.779], [3.961, 5.355, 7.613], [3.424, 9.337, 5.357], [2.252, 0.192, 7.411], [2.692, 1.472, 5.184], [4.458, 0.77, 8.619], [8.807, 7.499, 6.504], [10.143, 7.243, 7.367], [4.354, 6.725, 5.43], [10.231, 7.429, 10.142], [7.188, 5.47, 10.122], [8.434, 1.358, 12.112], [9.003, 0.622, 8.087], [7.481, 0.161, 7.657], [1.627, 4.45, 13.762], [4.162, 4.602, 24.252], [5.312, 2.852, 24.677], [8.137, 8.15, 20.472], [3.646, -0.188, 15.162], [8.58, 4.625, 16.876], [3.256, 5.663, 17.481], [10.561, 2.861, 24.681], [1.698, 6.395, 21.066], [4.23, 6.349, 21.015], [8.407, 2.645, 16.717], [2.869, 2.859, 24.628], [10.137, 8.005, 15.482], [5.632, 4.603, 22.863], [7.191, 4.49, 18.695], [6.943, 6.329, 20.604], [5.631, 8.104, 22.86], [10.558, 9.86, 24.676], [5.782, 2.871, 19.094], [8.116, 9.859, 24.626], [8.158, 8.108, 22.669], [5.632, 1.106, 22.858], [5.384, -0.1, 16.27], [2.867, 9.856, 24.623], [9.376, 9.762, 20.596], [1.871, 1.151, 19.19], [2.911, 1.111, 22.668], [1.905, 9.831, 21.088], [2.909, 8.11, 22.664], [2.044, 6.6, 16.209], [5.309, 9.855, 24.673], [5.306, 6.353, 24.676], [9.631, 1.538, 19.308], [6.068, 6.367, 18.428], [1.497, 9.861, 23.15], [3.3, 1.016, 20.594], [8.16, 4.607, 22.671], [10.557, 6.357, 24.677], [2.844, 1.6, 15.212], [8.115, 6.361, 24.626], [6.841, 1.021, 18.964], [6.75, 2.855, 23.151], [8.094, 0.913, 20.509], [1.5, 2.861, 23.152], [7.522, 4.73, 15.159], [4.267, 9.72, 20.204], [8.161, 1.11, 22.67], [6.967, 9.786, 21.074], [8.119, 2.858, 24.628], [3.322, 4.624, 20.635], [4.159, 8.104, 24.249], [9.41, 8.108, 24.254], [8.222, 4.786, 20.504], [6.746, 6.355, 23.152], [9.413, 4.607, 24.255], [2.865, 6.36, 24.619], [4.165, 1.105, 24.252], [9.461, 6.361, 21.001], [0.367, 6.376, 19.575], [6.748, 9.856, 23.151], [0.381, 8.11, 22.864], [7.274, 2.907, 20.862], [5.669, 2.759, 17.023], [10.349, 4.81, 15.99], [4.426, 2.832, 20.773], [9.413, 1.11, 24.255], [3.223, 7.953, 20.46], [0.383, 1.114, 22.865], [2.91, 4.605, 22.666], [1.495, 6.359, 23.148], [4.175, 7.303, 18.577], [1.618, 7.968, 19.002], [0.381, 4.609, 22.862], [3.105, 9.907, 17.184], [8.213, -0.212, 16.302], [6.803, 8.365, 18.724], [0.583, 9.953, 19.51], [10.633, 9.452, 13.89], [4.622, 4.666, 18.974], [1.762, 3.022, 21.016], [8.656, 8.388, 17.007], [5.327, 9.914, 18.358], [5.127, 5.818, 16.677], [5.524, 6.639, 11.795], [0.667, 2.978, 19.234], [10.554, 9.788, 17.532], [1.55, 8.548, 16.775], [0.851, 2.341, 17.14], [3.102, 3.847, 16.612], [6.559, 1.145, 10.243], [9.202, 3.309, 13.57], [0.237, 6.867, 12.751], [5.226, 4.065, 15.504], [1.942, 4.941, 18.977], [2.93, 1.651, 17.341], [9.442, 7.69, 18.879], [6.844, 1.334, 15.946], [8.202, 7.027, 11.923], [1.4, 3.292, 15.401], [9.669, 1.084, 17.062], [3.074, 5.497, 11.87], [0.567, 6.236, 14.624], [7.132, 4.674, 12.6]]}, "run_times": ["melt and quench of 2 cells with the learned potential PET-MAD, 64 runs (174 atoms): 3,226 to 5,689 s each on 4 vCPUs (AMD EPYC, Intel Xeon).", "r²SCAN relaxation, 127 runs (174 atoms): 132 to 1,174 s each on 16 vCPUs (AMD EPYC, Intel Xeon).", "HSE06 single point, 4 runs (174 atoms): 539 to 1,012 s each on 16 vCPUs (AMD EPYC, Intel Xeon)."]}